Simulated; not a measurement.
{"fragment": "O2", "formula": "O2", "covered_by": "acac*, 3 in the cell, or 1.9 a nm²", "abbreviations": {"acac": "acetylacetonate, C5H7O2"}, "face": "Ru(0001)", "about": "Part of a network of reactions for the thermal atomic layer deposition of Ru on itself. The slab was cut from the crystal at rev-vdW-DF2's lattice (a = 2.711, c = 4.276 Å), and is 6.4 Å thick, with its lowest 50% of atoms held. In rev-vdW-DF2's tests of this slab with Cl, CO and an adatom, a finer k-mesh than the energies' moved an energy of adsorption by up to 0.01 eV (0.5%), a wider cell (where the site was the same) by 0.01 eV (0.6%), and more held layers by 0.07 eV (3.3%), where the percentages are of those energies' mean size.", "method": "Plane-wave PAW DFT in our DFT code. rev-vdW-DF2 made the structures and vibrations, from starts that learned potentials proposed, and r²SCAN+rVV10, optB88-vdW and RPBE are single points on those structures. optB88-vdW is close kin to rev-vdW-DF2, so their agreement shows little. RPBE has no dispersion, so it binds large fragments too weakly, to the slab and to each other. A star marks what is adsorbed. Energies are electronic, with no zero-point energy unless they say so. PET-MAD ran with D3 dispersion. The slab is Ru100, with its lowest 50 atoms held, in a cell of 1.59 nm² by 25 Å, with a dipole correction. Its k-mesh is 2×2 shifted for structures and 3×3 shifted for energies, which are extrapolated from a Gaussian smearing of 0.2 eV. Each energy had a search for lower electronic states. rev-vdW-DF2's also tested for a magnet, and the other methods have spin only where it found one. In a bond or a structure the slab's atoms are marked (s) and the layer's (l), and z is from the slab's highest atom under the layer alone. Atoms count as bonded within 1.22 times the sum of their covalent radii plus 0.1 Å, and hollows of different stacking aren't told apart. Wavenumbers are with the slab held still, so by the reduced mass the stretch of a bond to one of its atoms is too low, by up to about half where that atom is much the lighter. The layer is held still too, so the stretch of a heavy atom's bond to one of its light atoms can be several times too low. The layer's copies are spectators, and whatever the equation names is added to them. Every structure has that same count, which stay whole on the slab but are arranged anew, and its energy is taken against the layer alone, as its own search arranged it, which needn't be the lowest way. What is added can squeeze the spectators into the rest of a small cell, which can cost more than on a wide face at this coverage. Only a metal atom that is added, bare or in a complex, may bond to spectators, and not if one of its ligands is their like. Any other bond to one counts as another species, and so as another step. Whether such a layer would form, or last at a process's temperature, isn't tested here.", "the_layer_alone_in_rev-vdW-DF2": {"copies_by_their_bonds": {"C to 1 Ru (×2); C to 2 Ru; O to 2 Ru (×2)": 3}}, "known_errors": ["Against 9 binding energies of H, O and small molecules on Ru, Rh and Ir, derived from measurements, the mean absolute error was 0.33 eV (29% of the mean size) in rev-vdW-DF2, 0.49 (43%) in r²SCAN+rVV10, 0.33 (29%) in optB88-vdW and 0.29 (25%) in RPBE. In rev-vdW-DF2, all of them were too strong. RPBE's error is mostly that of NH₃ and two alkanes, which it binds too weakly or not at all. In rev-vdW-DF2, 7 differences between them of over 0.2 eV (0.61 on average) were 25% off, and 100% had the right sign. So rev-vdW-DF2 missed our pass mark (0.2 eV and 25%, with differences under 50% off and 85% right in sign). Trends between faces are barely tested. No measured case had a halogen, a precursor or a large ligand, or was on Mo or a compound.", "That check is of clean faces. Among spectators only two values were checked, water's binding among O on Ru and CO's barrier to burning among O on Rh (with 0.44 of a layer, against the measured 0.5), and the mean absolute error was 0.18 eV (20% of the mean size) in rev-vdW-DF2, 0.33 (37%) in r²SCAN+rVV10, 0.18 (21%) in optB88-vdW and 0.27 (30%) in RPBE. These are too few for a pass.", "A lower arrangement may exist. A fragment that is no step's reactant has seldom had such a start.", "Of 161 random states and tops on covered faces, a search twice as long from another seed found one lower by over 0.1 eV for 29 (18%), by 1.12 eV at most, and only a higher one for 25. It found one for 1 of the 2 that had none.", "In 14 random cases with no spin in the narrower cells, VASP's r²SCAN+rVV10 gave the saddles' heights over their two ends within 0.008 eV of this program's on average (1.0% of their mean size), and 0.04 eV at worst."], "search": "The learned potential PET-MAD relaxed 56 starts, and then 32 changes to the lowest. The starts brought the free molecule down onto the layer or into a hole in it, or took its poses from the clean face, so a lower form may lie behind a barrier. Some were set aside, as it broke up (2 starts). Another learned potential relaxed the lowest again. DFT relaxed 5 of the proposed structures.", "reaction": "O2(g) → O2*", "its_energy_eV": {"covered": {"rev-vdW-DF2": -2.49, "r²SCAN+rVV10": -2.48, "optB88-vdW": -2.54, "RPBE": -1.41, "range": "1.13 eV, 51% of their mean size (0.06 eV without RPBE)", "signs": "agree"}}, "in_rev-vdW-DF2": {"bonded": "O to 2 Ru; O to 1 Ru", "bonds_to_the_slab_Å": {"O1–Ru(s)": [2.13, 2.13], "O2–Ru(s)": [1.99]}, "own_bonds_Å": {"O1–O2": 1.5}, "bader_charge_e": -1.02, "bader_charges_e": {"O1": -0.52, "O2": -0.49}, "work_function_eV": {"the_layer_alone": 4.08, "with_it": 4.25}, "wavenumbers_cm-1": "190 227 259 321 445 544", "to_the_nearest_spectators_Å": ["O2–H(l) 2.21", "O2–H(l) 2.30", "O1–H(l) 2.44"], "structure_Å": "O1 0.00 0.00 1.55; O2 1.35 -0.62 1.78; Ru(s) 0.44 1.26 -0.10; Ru(s) -0.80 -1.05 -0.11; Ru(s) 1.89 -1.03 -0.09; H(l) 1.86 -2.65 2.48; H(l) 3.22 0.00 2.98; H(l) -2.23 -0.26 2.51"}, "notes": ["So that value says nothing of the layer's effect, and isn't given."], "doubts": ["Some of these results are doubtful; see the notes after them."], "notes_on_the_results": {"doubts": ["In rev-vdW-DF2 4 of 5 starts of O2* didn't stay as they were. The lowest of those became 2 O*, 2.77 eV below the given state, which may be short-lived."]}, "run_times": ["a search for a fragment's layers with the learned potential PET-MAD (226 atoms): 8,138 s on 16 vCPUs (AMD EPYC).", "anneals by molecular dynamics, and relaxations with a learned potential, and not DFT (142 atoms): 126 s on one shared H100.", "relaxations with a learned potential, and not DFT, 2 runs (142 to 144 atoms): 2 to 3 s each on one shared H100.", "rev-vdW-DF2 relaxation of a slab in our DFT code, 9 runs (142 to 144 atoms): 191 to 2,729 s each on 16 vCPUs (AMD EPYC, Intel Xeon).", "rev-vdW-DF2 single point on a slab in our DFT code, with a search for lower electronic states, 4 runs (142 to 144 atoms): 81 to 2,177 s each on 16 vCPUs (AMD EPYC, Intel Xeon).", "a search for a fragment's poses with the learned potential PET-MAD (102 atoms): 189 s on 16 vCPUs (AMD EPYC).", "a search for a fragment's poses among spectators with the learned potential PET-MAD (144 atoms): 651 s on 16 vCPUs (AMD EPYC).", "r²SCAN+rVV10 single point on a slab in our DFT code, with a search for lower electronic states, 2 runs (142 to 144 atoms): 417 to 874 s each on 16 vCPUs (AMD EPYC, Intel Xeon).", "optB88-vdW single point on a slab in our DFT code, with a search for lower electronic states, 2 runs (142 to 144 atoms): 145 to 172 s each on 16 vCPUs (AMD EPYC).", "RPBE single point on a slab in our DFT code, with a search for lower electronic states, 2 runs (142 to 144 atoms): 111 to 133 s each on 16 vCPUs (AMD EPYC).", "rev-vdW-DF2 force constants of an adsorbate by finite differences in our DFT code (144 atoms): 712 s on 16 vCPUs (Intel Xeon)."]}